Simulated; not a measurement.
{"material": "amorphous SiO₂/largely crystalline HfO₂ with an oxide layer of 75% Y and 25% Mo", "family": "dipole layers between amorphous silica and largely crystalline hafnia", "design": {"dopant": "Y", "codopant": "Mo", "share": 25}, "added_cations_1e14_per_cm2": {"Mo": 1.81, "Y": 5.44}, "method": "Learned potentials made this structure. NEP89 quenched the two films, and PET-MAD relaxed them, and then, with every mass set to 25 u, melted the middle of the stack at 5000 K, held it at 3200 K for 4.5 ps, cooled it to 1400 K in 9 ps and then to 100 K, and relaxed it. r²SCAN at 500 eV (PAW, Γ point, dipole correction) then relaxed it for up to 12 steps, towards 0.12 eV/Å. Atoms tagged 0 stayed where the potentials put them, and those tagged 2 moved as one body. The undoped stacks' and crystalline oxides' values were calculated beforehand in the DFT code, with the same PAW files. A threshold shift is the vacuum step of a blank, which is the same stack with a layer of HfO₂, less this stack's.", "check_against_measurements": "This method missed its check: for six elements, differences between mean shifts were 0.32 V off, where 0.25 was allowed and predicting no change gives 0.44. That supports a large change's direction, and not its size. The other quantities are unchecked. No measured shift was compared for Mo. Measured with Y alone, in other stacks: −0.14 V for 0.1 nm of its oxide, and −0.22 V for 0.7 nm (Zheng et al., IEEE Transactions on Electron Devices, 2022).", "limits": "There is no silicon channel, gate metal or fixed charge, and the layer was put at the interface by hand. The potentials have no explicit long-range electrostatics. PET-MAD's energies favour large dipoles more than r²SCAN's do, so it probably exaggerates differences between layers. The slab's free faces can set its gap. The melt's height is fixed by an assumed volume for each oxide, which the added thickness mostly repeats.", "note": "This is one small glass. Its step scatters from glass to glass by 0.6 to 1.2 V, depending on the layer, so only the mean of many is a prediction. A state's shares are as the DFT code divides it among the atoms, and another division would give other shares.", "zero_of_the_shifts": "The blank only adds HfO₂ to HfO₂, which should shift nothing, yet its vacuum step lies 0.26 ± 0.05 V from that of the stack with no layer, for an unknown cause. So the zero of these shifts is unsure by about that much, and those from the blank were mostly more negative than the measured ones.", "threshold_shift_of_all_cells_V": {"mean": -0.419, "standard_error": 0.08, "cells": 128, "mean_from_the_stack_with_no_layer": -0.154}, "r2SCAN": {"vacuum_step_hafnia_less_silica_eV": -1.599, "slab_gap_eV": 2.405, "highest_filled_state_shares": {"Si": 0.01, "O": 0.93, "Hf": 0.0, "Mo": 0.0, "Y": 0.05}, "lowest_empty_state_shares": {"Si": 0.0, "O": 0.38, "Hf": 0.05, "Mo": 0.57, "Y": 0.01}, "threshold_shift_V": 0.638, "largest_force_left_eV_per_angstrom": 0.118, "dopants": {"Mo": {"effective_coordination_number": 3.95, "oxygen_bond_angstrom": 1.775, "share_of_its_oxygens_on_Si": 0.12, "share_of_its_oxygens_on_Hf": 0.5}, "Y": {"effective_coordination_number": 4.68, "oxygen_bond_angstrom": 2.211, "share_of_its_oxygens_on_Si": 0.52, "share_of_its_oxygens_on_Hf": 0.48}}, "Si_O_Si_bridges": 40, "oxygens_on_one_Si": 16, "O_O_bonds": 0}, "structure_from_the_learned_potentials": {"cell_angstrom": [10.5, 10.5, 30.0], "elements": "Si O Si O O Si Si O Si O O O O Si O Si O O O O Si O Si O O Si Si Si O O O O Si O O Si O O O Si O O O Si O Si O O O O O O O Si Si O O O O O O O Si Si Si O Si O O Si O O Hf Hf Hf Hf Hf O O O Hf Hf O Hf Hf O O O O O O Hf O O O O O O Hf Hf O Hf O O O O O O Hf O O O Hf O Hf O Hf Hf O O O O O Hf O Hf O O O O O Hf Hf O Hf Hf O O O O O O O O Mo Y O O O O Y O O Y Y Y O O Mo O O Y O O O O O", "tags": "11110010100100000000010111100001010100101010001010110011000111111111001122212222211122112112121211111212111212122212112122121212122112212111212211111111111111111111111", "positions_angstrom": [[7.845, 5.104, 9.126], [9.287, 5.73, 15.546], [2.674, 1.032, 13.4], [1.648, 10.339, 13.809], [0.617, 8.298, 5.935], [5.634, 7.336, 8.615], [9.724, 4.148, 15.369], [6.863, 6.361, 9.065], [2.128, 10.19, 18.122], [8.092, 10.269, 8.011], [0.619, 5.64, 6.07], [4.993, 7.724, 10.032], [3.835, 1.949, 5.444], [0.667, 4.243, 6.901], [4.625, 6.351, 7.789], [8.202, 0.136, 6.417], [4.425, 3.103, 7.686], [7.179, 9.641, 5.605], [0.771, 4.534, 8.499], [8.822, 2.155, 8.645], [4.677, 1.736, 8.524], [7.754, 4.283, 10.496], [8.435, 2.931, 7.278], [2.343, 9.996, 10.181], [0.08, 3.769, 11.515], [0.656, 5.251, 11.994], [3.648, 0.354, 10.69], [1.352, 7.004, 6.531], [7.817, 1.752, 6.294], [5.42, 7.312, 5.443], [9.778, 3.491, 6.578], [3.458, 1.584, 14.702], [3.579, 0.453, 6.088], [3.391, 4.176, 15.21], [2.006, 3.444, 6.468], [5.777, 8.83, 10.888], [9.753, 10.49, 5.936], [1.272, 7.04, 8.164], [5.346, 8.67, 12.454], [5.799, 8.831, 6.009], [0.643, 1.372, 10.18], [2.869, 7.014, 5.982], [3.704, 0.478, 12.292], [7.788, 0.97, 9.06], [6.238, 1.427, 8.848], [0.658, 9.84, 6.432], [9.724, 1.507, 12.416], [2.009, 0.063, 5.878], [9.288, 5.943, 8.979], [0.725, 9.852, 8.041], [8.051, 0.594, 10.631], [5.762, 9.91, 19.1], [3.978, 0.544, 7.666], [3.627, 3.347, 6.29], [8.674, 9.633, 11.202], [10.099, 9.457, 10.393], [5.976, 8.555, 7.602], [4.214, 4.76, 5.691], [7.401, 4.099, 7.801], [1.962, 5.04, 12.942], [7.38, 8.699, 10.739], [3.806, 1.769, 9.906], [2.155, 5.024, 14.581], [0.406, 5.98, 9.105], [0.469, 2.166, 11.616], [7.202, 6.886, 13.702], [0.814, 10.298, 9.645], [0.942, 6.088, 10.633], [4.566, 9.791, 5.527], [4.319, 6.324, 6.187], [8.858, 9.291, 12.783], [2.643, 9.407, 16.857], [6.833, 4.425, 23.025], [9.42, 2.672, 24.124], [4.17, 9.674, 24.116], [2.62, 6.196, 20.299], [9.422, 9.672, 24.121], [8.273, 0.926, 24.549], [5.424, 6.173, 22.54], [2.702, 6.174, 22.736], [1.586, 4.425, 23.028], [5.738, 6.224, 20.357], [5.661, 1.442, 17.037], [8.69, 2.466, 20.539], [9.419, 6.171, 24.123], [5.464, 4.428, 24.5], [0.431, 1.188, 16.108], [2.118, 4.339, 20.922], [0.213, 7.927, 24.49], [7.755, 7.75, 16.164], [8.232, 10.162, 18.28], [1.586, 7.925, 23.02], [4.435, 3.123, 19.125], [8.272, 4.425, 24.552], [6.758, 4.628, 20.912], [0.213, 4.42, 24.497], [1.909, 6.481, 15.158], [1.535, 0.97, 20.921], [10.462, 4.241, 18.548], [4.419, 9.569, 20.574], [4.146, 1.04, 20.476], [6.835, 7.92, 23.021], [9.003, 5.852, 18.259], [2.699, 2.677, 22.74], [6.93, 1.011, 20.894], [2.594, 9.446, 19.51], [9.327, 8.356, 20.23], [0.175, 2.667, 22.542], [5.72, 1.701, 19.082], [7.954, 6.171, 22.73], [6.714, 8.036, 20.908], [5.42, 2.683, 22.54], [6.836, 0.925, 23.022], [2.699, 9.676, 22.728], [0.531, 9.79, 20.423], [5.462, 0.926, 24.488], [9.483, 1.162, 17.488], [7.756, 9.711, 20.152], [8.273, 7.918, 24.549], [0.86, 6.08, 19.205], [7.948, 2.677, 22.735], [3.023, 7.929, 24.547], [10.196, 2.326, 19.128], [4.17, 2.676, 24.126], [1.22, 7.788, 20.977], [1.584, 0.925, 23.022], [9.336, 0.479, 20.645], [3.023, 0.923, 24.547], [1.819, 3.652, 18.245], [0.172, 9.676, 22.536], [5.464, 7.925, 24.493], [9.193, 7.258, 14.193], [9.97, 6.506, 20.553], [3.022, 4.428, 24.557], [4.171, 6.175, 24.126], [2.725, 2.518, 19.891], [5.422, 9.671, 22.533], [10.336, 8.639, 14.965], [6.535, 6.794, 18.462], [9.542, 4.46, 20.422], [0.178, 6.17, 22.543], [0.47, 10.208, 18.372], [0.213, 0.92, 24.496], [7.946, 9.672, 22.739], [5.616, 7.662, 13.938], [2.174, 2.494, 16.359], [7.636, 2.432, 18.884], [8.329, 0.587, 15.864], [10.074, 6.131, 12.851], [4.163, 5.673, 19.31], [7.994, 3.084, 12.288], [5.325, 8.786, 15.274], [1.78, 2.133, 12.575], [2.011, 8.559, 15.083], [6.657, 10.001, 16.76], [5.349, 2.992, 15.218], [5.092, 10.176, 10.387], [2.631, 1.228, 18.162], [7.61, 6.246, 17.158], [0.88, 4.074, 15.174], [6.268, 2.782, 13.443], [9.896, 0.28, 14.282], [4.387, 6.505, 13.975], [4.025, 7.618, 20.876], [9.567, 3.431, 16.853], [8.964, 3.436, 14.202], [6.734, 4.949, 16.366]]}, "structure_after_r2SCAN": {"cell_angstrom": [10.5, 10.5, 30.0], "elements": "Si O Si O O Si Si O Si O O O O Si O Si O O O O Si O Si O O Si Si Si O O O O Si O O Si O O O Si O O O Si O Si O O O O O O O Si Si O O O O O O O Si Si Si O Si O O Si O O Hf Hf Hf Hf Hf O O O Hf Hf O Hf Hf O O O O O O Hf O O O O O O Hf Hf O Hf O O O O O O Hf O O O Hf O Hf O Hf Hf O O O O O Hf O Hf O O O O O Hf Hf O Hf Hf O O O O O O O O Mo Y O O O O Y O O Y Y Y O O Mo O O Y O O O O O", "tags": "11110010100100000000010111100001010100101010001010110011000111111111001122212222211122112112121211111212111212122212112122121212122112212111212211111111111111111111111", "positions_angstrom": [[7.844, 5.109, 9.1], [9.152, 5.839, 15.441], [2.606, 1.064, 13.284], [1.538, 10.407, 13.666], [0.617, 8.298, 5.935], [5.634, 7.336, 8.615], [9.554, 4.262, 15.195], [6.863, 6.361, 9.065], [1.841, 10.291, 17.89], [8.092, 10.269, 8.011], [0.619, 5.64, 6.07], [4.978, 7.711, 10.031], [3.835, 1.949, 5.444], [0.667, 4.243, 6.901], [4.625, 6.351, 7.789], [8.202, 0.136, 6.417], [4.425, 3.103, 7.686], [7.179, 9.641, 5.605], [0.771, 4.534, 8.499], [8.822, 2.155, 8.645], [4.677, 1.736, 8.524], [7.746, 4.281, 10.457], [8.435, 2.931, 7.278], [2.315, 9.999, 10.171], [0.043, 3.799, 11.412], [0.575, 5.277, 11.922], [3.63, 0.35, 10.656], [1.352, 7.004, 6.531], [7.817, 1.752, 6.294], [5.42, 7.312, 5.443], [9.778, 3.491, 6.578], [3.349, 1.622, 14.595], [3.579, 0.453, 6.088], [3.251, 4.2, 15.104], [2.006, 3.444, 6.468], [5.77, 8.847, 10.834], [9.753, 10.49, 5.936], [1.272, 7.04, 8.164], [5.401, 8.748, 12.416], [5.799, 8.831, 6.009], [0.6, 1.382, 10.109], [2.869, 7.014, 5.982], [3.68, 0.44, 12.258], [7.788, 0.97, 9.06], [6.238, 1.427, 8.848], [0.658, 9.84, 6.432], [9.719, 1.541, 12.365], [2.009, 0.063, 5.878], [9.278, 5.943, 8.929], [0.725, 9.852, 8.041], [8.03, 0.604, 10.632], [5.479, 10.008, 18.836], [3.978, 0.544, 7.666], [3.627, 3.347, 6.29], [8.639, 9.617, 11.13], [10.082, 9.465, 10.371], [5.976, 8.555, 7.602], [4.214, 4.76, 5.691], [7.401, 4.099, 7.801], [1.881, 5.082, 12.858], [7.364, 8.71, 10.605], [3.797, 1.776, 9.898], [2.043, 5.078, 14.487], [0.392, 5.987, 9.074], [0.435, 2.205, 11.53], [7.11, 6.818, 13.525], [0.798, 10.31, 9.624], [0.903, 6.14, 10.594], [4.566, 9.791, 5.527], [4.319, 6.324, 6.187], [8.764, 9.249, 12.704], [2.398, 9.528, 16.635], [6.497, 4.54, 22.746], [9.085, 2.787, 23.845], [3.834, 9.789, 23.837], [2.326, 6.297, 20.017], [9.087, 9.787, 23.842], [7.938, 1.04, 24.27], [5.088, 6.288, 22.262], [2.367, 6.289, 22.457], [1.251, 4.54, 22.748], [5.44, 6.343, 20.054], [5.459, 1.497, 16.796], [8.42, 2.572, 20.297], [9.084, 6.286, 23.844], [5.128, 4.543, 24.221], [0.211, 1.322, 15.939], [1.82, 4.451, 20.657], [-0.122, 8.042, 24.211], [7.635, 7.876, 15.915], [7.951, 10.251, 18.034], [1.251, 8.04, 22.741], [4.165, 3.202, 18.864], [7.937, 4.54, 24.272], [6.445, 4.758, 20.629], [-0.122, 4.535, 24.218], [1.889, 6.525, 15.095], [1.229, 1.067, 20.658], [10.217, 4.32, 18.323], [4.122, 9.665, 20.298], [3.867, 1.131, 20.236], [6.5, 8.035, 22.742], [8.728, 5.966, 18.109], [2.364, 2.792, 22.461], [6.629, 1.126, 20.625], [2.286, 9.535, 19.274], [9.009, 8.455, 19.961], [-0.16, 2.782, 22.262], [5.461, 1.79, 18.829], [7.618, 6.286, 22.451], [6.384, 8.158, 20.639], [5.085, 2.798, 22.261], [6.501, 1.04, 22.743], [2.364, 9.79, 22.449], [0.222, 9.885, 20.16], [5.127, 1.041, 24.21], [9.209, 1.265, 17.267], [7.456, 9.809, 19.895], [7.938, 8.033, 24.27], [0.58, 6.174, 18.936], [7.613, 2.792, 22.456], [2.688, 8.044, 24.268], [9.937, 2.423, 18.912], [3.835, 2.791, 23.847], [0.905, 7.889, 20.697], [1.248, 1.04, 22.743], [9.034, 0.574, 20.379], [2.687, 1.038, 24.268], [1.565, 3.733, 18.035], [-0.164, 9.791, 22.257], [5.128, 8.04, 24.214], [9.082, 7.338, 14.036], [9.661, 6.606, 20.253], [2.687, 4.543, 24.278], [3.836, 6.29, 23.847], [2.464, 2.613, 19.682], [5.087, 9.786, 22.254], [10.304, 8.647, 14.809], [6.273, 6.955, 18.163], [9.271, 4.554, 20.188], [-0.157, 6.285, 22.264], [0.187, 10.309, 18.12], [-0.122, 1.035, 24.216], [7.61, 9.787, 22.46], [5.512, 7.557, 13.787], [2.003, 2.564, 16.185], [7.387, 2.525, 18.624], [8.123, 0.617, 15.626], [9.994, 6.162, 12.765], [3.869, 5.756, 19.034], [7.861, 3.008, 12.176], [5.076, 8.583, 15.179], [1.794, 2.184, 12.418], [1.98, 8.583, 14.864], [6.412, 10.043, 16.505], [5.21, 3.035, 15.044], [5.066, 10.175, 10.322], [2.378, 1.31, 17.966], [7.413, 6.38, 16.924], [0.714, 4.17, 15.043], [6.117, 2.718, 13.288], [9.812, 0.267, 14.179], [4.304, 6.396, 13.582], [3.732, 7.711, 20.588], [9.302, 3.522, 16.646], [8.794, 3.605, 14.002], [6.553, 5.094, 16.112]]}, "run_times": ["melt and quench of 2 cells with the learned potential PET-MAD, 64 runs (167 atoms): 3,238 to 5,527 s each on 4 vCPUs (AMD EPYC, Intel Xeon).", "r²SCAN relaxation, 128 runs (167 atoms): 131 to 953 s each on 16 vCPUs (AMD EPYC, Intel Xeon).", "HSE06 single point, 4 runs (167 atoms): 482 to 805 s each on 16 vCPUs (AMD EPYC, Intel Xeon)."]}